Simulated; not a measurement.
{"formula": "Ca2Ag3AsO6", "space_group": "C2/m", "property": "Seebeck coefficient against doping and temperature", "of": {"carriers": "electrons"}, "method": {"name": "Boltzmann equation at a constant relaxation time, on HSE06's bands with spin–orbit coupling, as our own script fitted them to its levels and r²SCAN's", "program": "The DFT code and BoltzTraP2 26.3.1", "known_error": "In our only tests with gaps over 1 eV in r²SCAN, on three oxides and TiCoSb, whose gaps reach 2.2 eV, it fell short of all 14 measured coefficients, typically by a third."}, "notes": ["BoltzTraP2 interpolated the bands from 395 k-points that symmetry leaves distinct, and misses further points near the edges by about 1 meV.", "Each mass is that of one parabolic band with as many electrons and the same conductivity or Seebeck coefficient.", "The values without an axis are for grains of all orientations side by side. In so low a symmetry the axes are the conductivity's principal ones, which are found anew at each doping and temperature.", "While one sign of carrier conducts, the coefficient depends on how the relaxation time changes with energy, and not on its length. The second set of values has scattering in proportion to the density of states, which in doped crystals missed measurements by more, nearly always falling short, and sometimes had the wrong sign.", "The highest power factor is sought among the dopings of 10¹⁷ to 10²¹ per cm³ that give the coefficient the carriers' own sign, and leave the Fermi level within 0.5 eV of the gap.", "Doping only moves the Fermi level in the static crystal's bands, which is crude at 10²¹ per cm³. Phonon drag and polarons are left out, and whether the crystal can be so doped or so heated isn't calculated.", "The remaining notes are on the crystal's structure and ground state.", "r²SCAN puts Cu's and Ag's filled d levels too high, so such a compound's gap is typically 0.8 to 1.5 eV too narrow, and can close."], "caution": "Some of these results are doubtful; see the notes after them.", "values": {"net_doping_per_cm3": [1e+18, 1e+19, 1e+20, 1e+21], "seebeck_coefficient_microvolt_per_K": {"300 K": [-411, -220, -73, null], "600 K": [-503, -307, -132, null], "900 K": [-557, -360, -176, null]}, "seebeck_coefficient_with_scattering_by_density_of_states_microvolt_per_K": {"300 K": [-360, -175, -46, null], "600 K": [-451, -257, -91, null], "900 K": [-504, -308, -128, null]}, "seebeck_coefficient_by_axis_microvolt_per_K": {"best conducting": {"300 K": [-412, -221, -74, null], "600 K": [-504, -308, -133, null], "900 K": [-559, -362, -177, null]}, "second": {"300 K": [-410, -219, -72, null], "600 K": [-501, -305, -130, null], "900 K": [-555, -358, -174, null]}, "third": {"300 K": [-410, -219, -73, null], "600 K": [-502, -306, -131, null], "900 K": [-556, -359, -174, null]}}, "conductivity_over_relaxation_time_1e18_per_ohm_m_s": {"300 K": [0.059, 0.58, 5.5, null], "600 K": [0.056, 0.56, 5.4, null], "900 K": [0.054, 0.54, 5.2, null]}, "conductivity_over_relaxation_time_by_axis_1e18_per_ohm_m_s": {"best conducting": {"300 K": [0.1, 1.0, 9.6, null], "600 K": [0.097, 0.97, 9.4, null], "900 K": [0.094, 0.94, 9.1, null]}, "second": {"300 K": [0.041, 0.41, 3.8, null], "600 K": [0.039, 0.39, 3.7, null], "900 K": [0.037, 0.37, 3.6, null]}, "third": {"300 K": [0.034, 0.34, 3.2, null], "600 K": [0.033, 0.33, 3.1, null], "900 K": [0.031, 0.31, 3.0, null]}}, "fermi_level_above_the_conduction_band_bottom_eV": {"300 K": [-0.06, 0.01, 0.14, null], "600 K": [-0.17, -0.05, 0.12, null], "900 K": [-0.31, -0.12, 0.09, null]}, "conductivity_mass_in_electron_masses": {"300 K": [0.48, 0.48, 0.51, null], "600 K": [0.5, 0.5, 0.52, null], "900 K": [0.52, 0.52, 0.54, null]}, "seebeck_mass_in_electron_masses": {"300 K": [0.53, 0.53, 0.54, null], "600 K": [0.54, 0.54, 0.55, null], "900 K": [0.55, 0.55, 0.56, null]}, "highest_power_factor_over_relaxation_time_1e10_W_per_m_K2_s": {"300 K": 3.4, "600 K": 9.4, "900 K": 17}, "doping_at_that_power_factor_per_cm3": {"300 K": 3e+19, "600 K": 1e+20, "900 K": 2e+20}, "seebeck_coefficient_at_that_power_factor_microvolt_per_K": {"300 K": -131, "600 K": -132, "900 K": -136}, "gap_of_these_bands_eV": 2.27}, "structure": {"cell": {"a": 5.698, "b": 9.957, "c": 6.441, "beta": 108.19}, "sites": [["Ag", "2a", 0, 0, 0], ["Ag", "4g", 0, 0.3586, 0], ["Ca", "4h", 0, 0.1669, 0.5], ["As", "2d", 0, 0.5, 0.5], ["O", "4i", 0.1678, 0, 0.3358], ["O", "8j", 0.078, 0.3629, 0.336]], "relaxed_in": "r²SCAN", "starting_structure": "a calculated one from the Alexandria database"}, "ground_state": {"method": "r²SCAN", "program": "dft", "energy_above_hull_meV_per_atom": 62, "magnetic_order": "none"}, "notes_on_the_results": {"notes": ["The bands are r²SCAN's, corrected by a fit to HSE06's own levels at 40 k-points. Near the edges the fit misses a point that is left out of it by about 3 meV, on average.", "The bands have a gap of 2.27 eV, against a gap of 1.38 eV in r²SCAN with spin–orbit coupling.", "Within 0.3 eV of their bottom, the conduction bands have minima at Γ (one valley).", "A null Seebeck coefficient at one doping is where the Fermi level would lie over 0.5 eV beyond the gap, which wasn't calculated."]}, "run_times": {"this_property": ["r²SCAN+SOC single point with band energies, 7 runs (12 atoms, 4×4×4 k-mesh): from 12 s (bands at 17 k-points) to 43 s (bands at 94 k-points) on 16 vCPUs (Intel Xeon), summing to 3.4 min.", "Gaussian-process model of a hybrid's correction to the bands, 3 runs: 1 s each on 4 vCPUs (AMD EPYC), summing to 3 s.", "HSE06+SOC single point with band energies, 2 runs (12 atoms, 3×3×3 k-mesh, light settings): 99 s (bands at 18 k-points) and 2.1 min (bands at 12 k-points) on 16 vCPUs (Intel Xeon).", "BoltzTraP2, band interpolation and Boltzmann transport (12 atoms, 4 bands, 395 irreducible k-points): 6 s on 4 vCPUs (AMD EPYC).", "BoltzTraP2, band interpolation and search for valleys (12 atoms, 4 bands, 395 irreducible k-points): 5 s on 4 vCPUs (AMD EPYC).", "Together these used 1.9 vCPU-hours."]}}